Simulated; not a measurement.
{"material": "amorphous Zn₇₆In₂₄ oxide", "family": "amorphous oxide semiconductors", "design": {"base": "Zn", "second": "In", "second_percent": 24, "third": null, "third_percent": 0, "fourth": null, "fourth_percent": 0}, "nominal_atomic_percent": {"In": 11.32, "O": 52.83, "Zn": 35.85}, "method": "One cell of this glass, which learned potentials quenched from the melt and DFT then relaxed. One cell's values scatter about the glass's. Springs kept the hot anions from pairing. So fast a quench leaves more disorder than a real glass has, and the composition may really crystallise or unmix. VASP then calculated the cells in r²SCAN+rVV10 at one k-point, without spin. A cell counts as relaxed if no force is over 0.15 eV/Å. A learned potential proposes how the ions follow a strain or a field, and directions in which it slides are pinned. That can leave one cell's modulus a fifth too high. The moduli are Voigt's averages, an upper bound. Neighbours are counted within 1.32 times the cation's usual distance to its three nearest anions, and their means are over the cations. The mean bond length averages each kind of bond's median. The formation energy is from the elements' crystals and molecules, whose runs had their own cutoff and k-meshes, with no correction. The electrons' responses are plain r²SCAN's. The spectrum is of independent electrons on a finer mesh, with the empty bands raised by HSE06's shift. Tauc's line is fitted where α is 30,000 to 200,000 per cm, and no gap is given where it ends well below the cells' lowest transitions. The index is at 633 nm, from ε∞ in a finite field, with that spectrum's dispersion.", "check_against_measurements": {"summary": "Against measurements on dense films and bulk glasses of oxides and oxynitrides, this method's mean error, and its root-mean-square error in a change, were: density 1% low and 5% (45 cases); Young's modulus 18% low and 21% (29 cases); index 1% high and 3% (34 cases); dielectric constant κ 3% low and 37% (76 cases); Tauc gap 13% low and 23% (31 cases, and 1 with no value). Over amorphous materials of all sorts, they were 1% high and 2% for 50 bond lengths, and 1% high and 13% for 53 coordination numbers. No formation energy or thermal conductivity was compared.", "properties": {"density": {"bar": "met", "least_change_taken_as_resolved": "12%"}, "Young's modulus": {"bar": "missed, with an error in a change of 21% (23% among films), against a bar of 11% and 64% for predicting no change", "least_change_taken_as_resolved": "26%"}, "refractive index": {"bar": "missed, with an error in a change of 4.1% among films, against a bar of 3.5% and 19% for predicting no change", "least_change_taken_as_resolved": "7%"}, "dielectric constant κ": {"bar": "missed, with an error in a change of 37% (45% among films), against a bar of 15% and 90% for predicting no change", "least_change_taken_as_resolved": "57%"}, "mean bond length": {"bar": "missed, with an error in a change of 2.7% among films, against a bar of 2% and 22% for predicting no change", "least_change_taken_as_resolved": "4%"}, "mean coordination number": {"bar": "missed, with an error in a change of 13% (15% among films), against a bar of 10% and 69% for predicting no change", "least_change_taken_as_resolved": "17%"}}}, "atoms_in_the_cell": {"In": 12, "O": 55, "Zn": 37}, "density_g_per_cm3": 6.09, "youngs_modulus_gpa": 104.011, "mean_coordination": 4.469, "mean_bond_length_angstrom": 2.037, "formation_energy_ev_per_atom": -1.606, "bulk_modulus_gpa": 116.058, "shear_modulus_gpa": 38.504, "failures": [], "structure_from_the_learned_potential": {"cubic_cell_side_angstrom": 10.873, "positions_angstrom": {"In": [[3.992, 2.382, 9.007], [7.861, 10.764, 5.608], [8.083, 3.004, 7.221], [5.111, 8.189, 4.444], [8.256, 5.033, 4.585], [2.657, 2.628, 3.946], [6.219, 9.105, 1.148], [6.247, 5.909, 1.895], [5.942, 3.029, 3.689], [1.09, 8.163, 3.009], [10.178, 3.756, 1.606], [6.734, 0.173, 8.798]], "O": [[6.661, 3.946, 5.623], [4.775, 9.599, 2.626], [0.546, 7.043, 4.678], [8.732, 10.81, 9.478], [1.962, 6.213, 10.698], [3.914, 0.872, 7.386], [0.975, 0.385, 8.544], [6.871, 1.325, 6.989], [4.146, 3.801, 2.856], [1.263, 10.152, 3.469], [4.563, 3.815, 7.448], [6.031, 1.97, 9.604], [9.805, 5.344, 3.137], [9.586, 5.499, 0.232], [4.731, 6.346, 8.824], [7.713, 7.404, 9.24], [5.615, 9.637, 10.015], [10.187, 2.06, 3.119], [0.066, 5.456, 8.412], [1.345, 1.553, 5.301], [5.106, 7.271, 0.637], [5.685, 7.143, 6.391], [8.637, 6.686, 5.961], [9.697, 0.846, 6.129], [3.463, 8.889, 5.594], [2.992, 8.684, 8.71], [9.538, 2.483, 8.693], [3.71, 3.695, 10.742], [10.35, 8.305, 1.722], [2.322, 4.49, 4.952], [7.297, 4.395, 2.863], [1.289, 4.128, 2.391], [9.27, 9.536, 4.479], [7.616, 10.451, 1.918], [0.032, 0.36, 0.576], [5.746, 1.792, 1.853], [2.7, 6.971, 2.739], [7.573, 7.605, 2.016], [0.456, 9.091, 6.499], [2.631, 6.438, 7.078], [9.55, 3.909, 5.878], [6.574, 4.749, 0.119], [7.372, 1.405, 4.103], [4.471, 1.624, 4.7], [2.388, 9.225, 0.754], [7.688, 4.894, 8.043], [8.581, 2.497, 0.913], [3.284, 0.962, 10.432], [7.757, 9.529, 7.416], [2.542, 1.357, 2.263], [5.973, 9.99, 5.015], [5.285, 6.336, 3.687], [2.028, 3.099, 8.081], [10.764, 8.409, 9.557], [0.617, 3.094, 10.775]], "Zn": [[8.826, 9.182, 2.669], [1.174, 9.32, 8.297], [0.419, 9.371, 0.291], [4.236, 10.708, 5.78], [5.853, 5.25, 7.068], [2.634, 6.624, 8.977], [4.126, 7.85, 7.288], [8.044, 5.484, 9.866], [3.53, 5.464, 3.62], [0.056, 6.485, 10.037], [3.162, 7.399, 0.913], [9.995, 0.666, 8.015], [0.611, 0.846, 2.372], [6.71, 2.743, 0.38], [0.292, 3.603, 8.889], [8.932, 8.914, 9.096], [1.386, 1.298, 10.345], [3.976, 2.226, 1.208], [5.921, 0.267, 3.243], [2.025, 4.366, 0.609], [9.46, 1.409, 10.506], [3.56, 9.98, 10.033], [5.206, 2.284, 6.418], [2.709, 4.499, 6.874], [0.766, 5.237, 3.936], [3.016, 10.345, 2.283], [7.358, 7.668, 7.156], [1.977, 1.371, 7.134], [10.404, 2.378, 5.05], [8.413, 1.349, 2.491], [4.894, 5.015, 10.115], [9.915, 8.049, 5.528], [9.528, 5.518, 7.242], [5.83, 7.684, 9.626], [9.27, 6.641, 1.748], [0.295, 10.585, 5.184], [1.83, 7.765, 5.953]]}}, "structure_relaxed_by_dft": {"cubic_cell_side_angstrom": 10.844, "positions_angstrom": {"In": [[3.969, 2.364, 8.979], [7.823, 10.739, 5.589], [8.053, 2.983, 7.203], [5.05, 8.159, 4.374], [8.187, 5.038, 4.572], [2.63, 2.649, 3.909], [6.237, 9.07, 1.119], [6.248, 5.869, 1.888], [5.919, 3.003, 3.669], [1.153, 8.151, 2.962], [10.146, 3.747, 1.624], [6.694, 0.166, 8.762]], "O": [[6.609, 3.919, 5.603], [4.777, 9.559, 2.577], [0.549, 7.057, 4.622], [8.685, 10.779, 9.455], [1.966, 6.208, 10.712], [3.902, 0.858, 7.37], [0.967, 0.381, 8.538], [6.828, 1.317, 6.966], [4.154, 3.815, 2.826], [1.281, 10.132, 3.469], [4.533, 3.81, 7.451], [6.004, 1.964, 9.574], [9.769, 5.321, 3.153], [9.567, 5.463, 0.245], [4.69, 6.325, 8.793], [7.695, 7.371, 9.216], [5.598, 9.6, 9.976], [10.164, 2.057, 3.112], [0.074, 5.447, 8.402], [1.332, 1.568, 5.276], [5.124, 7.235, 0.632], [5.654, 7.126, 6.362], [8.607, 6.675, 5.934], [9.644, 0.867, 6.128], [3.44, 8.878, 5.553], [2.983, 8.661, 8.689], [9.497, 2.476, 8.684], [3.696, 3.675, 10.702], [10.355, 8.266, 1.714], [2.332, 4.492, 4.955], [7.299, 4.338, 2.835], [1.299, 4.13, 2.418], [9.257, 9.551, 4.46], [7.625, 10.42, 1.881], [0.014, 0.348, 0.58], [5.728, 1.757, 1.843], [2.862, 7.063, 2.829], [7.566, 7.581, 2.011], [0.433, 9.084, 6.479], [2.587, 6.438, 7.068], [9.502, 3.915, 5.861], [6.56, 4.726, 0.118], [7.35, 1.401, 4.091], [4.424, 1.635, 4.683], [2.372, 9.184, 0.784], [7.657, 4.875, 8.012], [8.56, 2.504, 0.912], [3.271, 0.95, 10.412], [7.72, 9.504, 7.388], [2.528, 1.367, 2.244], [5.951, 9.946, 4.973], [5.377, 6.282, 3.723], [2.006, 3.076, 8.078], [10.729, 8.375, 9.519], [0.613, 3.087, 10.78]], "Zn": [[8.834, 9.158, 2.654], [1.167, 9.289, 8.265], [0.417, 9.344, 0.269], [4.221, 10.691, 5.734], [5.813, 5.245, 7.048], [2.62, 6.622, 8.973], [4.104, 7.842, 7.25], [8.039, 5.446, 9.835], [3.572, 5.464, 3.665], [0.055, 6.471, 10.038], [3.199, 7.376, 0.932], [9.965, 0.65, 8.002], [0.604, 0.825, 2.368], [6.695, 2.727, 0.379], [0.277, 3.593, 8.893], [8.901, 8.889, 9.067], [1.373, 1.301, 10.337], [3.973, 2.198, 1.18], [5.932, 0.236, 3.209], [2.038, 4.348, 0.634], [9.417, 1.395, 10.485], [3.546, 9.943, 10.018], [5.182, 2.299, 6.387], [2.672, 4.498, 6.89], [0.75, 5.227, 3.965], [3.032, 10.345, 2.289], [7.323, 7.645, 7.128], [1.957, 1.353, 7.105], [10.362, 2.388, 5.043], [8.395, 1.344, 2.48], [4.892, 4.986, 10.073], [9.882, 8.034, 5.491], [9.51, 5.505, 7.219], [5.808, 7.648, 9.576], [9.269, 6.622, 1.76], [0.275, 10.575, 5.156], [1.814, 7.762, 5.92]]}}, "run_times": ["melt and quench on the learned potential PET-MAD-S 1.6 (with VASP's single points, to correct its pressure), 6 runs (95 to 104 atoms): 2,584 to 5,432 s each on 16 vCPUs (AMD EPYC, Intel Xeon).", "r²SCAN+rVV10 relaxation in VASP, 6 runs (95 to 104 atoms): 944 to 5,166 s each on 16 vCPUs (AMD EPYC, Intel Xeon).", "r²SCAN response to a field in VASP, 4 runs (95 to 104 atoms): 2,634 to 4,578 s each on 16 vCPUs (AMD EPYC, Intel Xeon).", "r²SCAN response to a field in VASP (again, by damped steps, as the Born charges had missed their sum rule), 2 runs (104 atoms): 3,430 to 4,599 s each on 16 vCPUs (Intel Xeon).", "r²SCAN+rVV10 force constants in VASP, 4 runs (95 to 104 atoms): 1,582 to 2,466 s each on 16 vCPUs (AMD EPYC, Intel Xeon).", "r²SCAN+rVV10 elastic constants in VASP, 6 runs (95 to 104 atoms): 3,434 to 4,901 s each on 16 vCPUs (AMD EPYC).", "HSE06 levels in VASP, 4 runs (95 to 104 atoms): 389 to 515 s each on 16 vCPUs (AMD EPYC, Intel Xeon).", "r²SCAN optical spectrum in VASP, 4 runs (95 to 104 atoms): 1,845 to 2,715 s each on 16 vCPUs (AMD EPYC, Intel Xeon)."]}